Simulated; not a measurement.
{"formula": "C24H30Cl2N6Pd", "space_group": "P-1", "property": "band gap", "method": {"name": "HSE06, without phonons or spin–orbit coupling, but for the values that name the coupling", "program": "dft", "known_error": "In our tests on crystals of molecules or rare-gas atoms, HSE06's gap was 2 to 4.6 eV narrower than our G₀W₀'s and 3.8 narrower than one measured band gap, though 0.3 above one edge of absorption."}, "notes": ["If this gap lies between the filled and the empty d levels of Pd, excitations within that shell can absorb light far below it.", "Coordinates of k are in the reciprocal axes of the conventional cell."], "caution": "The crystal's structure or ground state is in some doubt; see the notes after the results.", "structure": {"cell": {"a": 7.148, "b": 8.291, "c": 10.645, "alpha": 81.33, "beta": 76.77, "gamma": 88.98}, "sites": [["N", "2i", 0.2251, 0.7247, 0.1105], ["N", "2i", 0.373, 0.268, 0.5253], ["N", "2i", 0.4028, 0.8568, 0.9365], ["H", "2i", 0.0411, 0.5287, 0.8674], ["H", "2i", -0.0284, 0.5397, 0.4042], ["H", "2i", 0.0086, 0.2154, 0.7545], ["H", "2i", 0.1187, 0.3332, 0.9288], ["H", "2i", 0.1625, 0.0881, 0.5959], ["H", "2i", 0.1562, 0.4443, 0.3025], ["H", "2i", 0.2276, 0.4272, 0.7685], ["H", "2i", 0.2094, 0.619, 0.3677], ["H", "2i", 0.2383, 0.9498, 0.4011], ["H", "2i", 0.3057, 0.6983, 0.7639], ["H", "2i", 0.3372, 0.2778, 0.0655], ["H", "2i", 0.3541, 0.0549, 0.8065], ["H", "2i", 0.405, 0.5681, 0.5653], ["H", "2i", 0.4056, 0.9612, 0.1742], ["H", "2i", 0.4336, 0.5481, 0.1585], ["Pd", "1a", 0, 0, 0], ["C", "2i", 0.0524, 0.6718, 0.2138], ["C", "2i", 0.0925, 0.4101, 0.8421], ["C", "2i", 0.103, 0.5623, 0.3281], ["C", "2i", 0.2242, 0.8519, 0.0147], ["C", "2i", 0.2786, 0.1351, 0.5137], ["C", "2i", 0.3223, 0.0559, 0.4049], ["C", "2i", 0.402, 0.6511, 0.0926], ["C", "2i", 0.4268, 0.7473, 0.6872], ["C", "2i", 0.4707, 0.9702, 0.8165], ["C", "2i", 0.4735, 0.1151, 0.3014], ["C", "2i", 0.4818, 0.676, 0.5748], ["C", "2i", 0.4855, 0.2655, 0.0171], ["Cl", "2i", 0.0306, 0.1093, 0.1835]], "relaxed_in": "r²SCAN+rVV10", "starting_structure": "a measured one from the Crystallography Open Database"}, "values": {"band_gap_eV": 4.43, "gap_type": "indirect", "valence_top_at": "zone-boundary point k = (0, 0.5, 0)", "conduction_bottom_at": "zone-boundary point k = (0.5, 0, 0.5)", "least_direct_gap_eV": 4.48, "least_direct_gap_at": "zone-boundary point k = (0, 0.5, 0)", "band_gap_with_spin_orbit_eV": 4.37}, "ground_state": {"method": "r²SCAN+rVV10", "program": "dft", "energy_above_hull_meV_per_atom": 188, "band_gap_eV": 3.31, "magnetic_order": "none"}, "notes_on_the_results": {"notes": ["The gap with spin–orbit coupling is HSE06's, less the 0.06 eV that the coupling takes from the gap in r²SCAN on this structure.", "The remaining notes are on the crystal's structure and ground state.", "The crystal's relaxation moved far from the starting structure."]}, "run_times": {"this_property": ["HSE06 single point with band energies (63 atoms, 12 k-points, bands at 6 k-points): 45 s on 32 vCPUs (Intel Xeon).", "r²SCAN single point, 2 runs (63 atoms): 13 s (18 k-points) and 21 s (72 k-points) on 16 vCPUs.", "r²SCAN single point with band energies, 2 runs (63 atoms, 18 k-points): 11 s (bands at 43 k-points) and 17 s (bands at 82 k-points) on 16 vCPUs (AMD EPYC).", "r²SCAN+SOC single point with band energies (63 atoms, 18 k-points, with a search for the band edges over many further k-points): 41 s on 16 vCPUs (Intel Xeon).", "Together these used 51 vCPU-minutes.", "Of these, the runs added for a study of the band edges with spin–orbit coupling (methods run: r²SCAN, r²SCAN+SOC) used 27 vCPU-minutes.", "A calculation may also rest on runs that weren't added for it."]}}